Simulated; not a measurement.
{"formula": "BaBr2", "space_group": "Pnma", "property": "relaxed structure and ground state", "method": {"name": "r²SCAN", "program": "VASP 6.6.1", "in_general": "The crystal is relaxed with density functional theory in VASP, a plane-wave PAW code, using r²SCAN, a meta-GGA functional, with spin. DFT starts from a learned potential's guess (PET-MAD or PET-OMat) where that lies near the starting structure, and from the starting structure too where the guess goes far. A few collinear magnetic orders are tried wherever a moment survives, and the relaxation keeps the starting symmetry unless such an order lowers it. All this is at 0 K, for perfectly ordered crystals, without zero-point energy, spin–orbit coupling, a Hubbard U or long-range dispersion forces. VASP gives the energies, forces and stresses, and our own optimiser moves the atoms and the cell, with the stress corrected for the finite cutoff."}, "values": {"volume_Å3_per_atom": 34.55, "density_g_per_cm3": 4.76, "formation_energy_eV_per_atom": -2.549, "cohesive_energy_eV_per_atom": 4.11, "band_gap_eV": 4.81, "least_direct_gap_eV": 4.81, "magnetic_order": "none"}, "structure": {"cell": {"a": 8.319, "b": 4.991, "c": 9.986}, "sites": [["Ba", "4c", 0.2481, 0.25, 0.1168], ["Br", "4c", 0.0263, 0.25, 0.8316], ["Br", "4c", 0.143, 0.25, 0.4291]], "relaxed_in": "r²SCAN", "starting_structure": "a measured one from the Crystallography Open Database", "before_relaxation": {"space_group": "Pnma", "cell": {"a": 8.276, "b": 4.956, "c": 9.919}, "sites": [["Ba", "4c", 0.2447, 0.25, 0.1149], ["Br", "4c", 0.0284, 0.25, 0.8401], ["Br", "4c", 0.1422, 0.25, 0.4272]]}}, "measured": ["Measured at an unlisted temperature: a = 8.276 Å, b = 4.956 Å and c = 9.919 Å (Brackett et al., Journal of Physical Chemistry 67, 2132, 1963; COD 1527183). The relaxed volume is 1.9% larger. In the measured cell, the relaxed fractional coordinates put every atom within 0.09 Å of its measured place."], "notes_on_the_results": {"notes": ["Relaxed BaBr₂: space group Pnma, 12 atoms in the primitive cell, 34.55 Å³ per atom, 4.76 g/cm³", "Neighbours: Ba has 9 Br at 3.24 to 3.79 Å. Br1 has 5 Ba (1 at 3.39, 2 at 3.42 and 2 at 3.79 Å). Br2 has 4 Ba (1 at 3.24, 2 at 3.25 and 1 at 3.32 Å).", "Formation energy: −2.549 eV per atom, from bcc Ba (space group Im-3m) and solid Br₂ (space group Cmce).", "Cohesive energy: 4.11 eV per atom, from free atoms. The elements' own are Ba 2.03, Br 1.32. These all leave out spin–orbit coupling, which usually lowers a free atom's energy more than a bound one's, and so would probably lower the crystal's cohesive energy by up to about 0.10 eV per atom.", "Magnetism: no moments survive from a start with parallel spins.", "Band gap (r²SCAN): 4.81 eV, direct, at Γ."]}, "run_times": {"this_calculation": ["VASP, r²SCAN single point, 2 runs (12 atoms): 3.2 min (12 k-points, spin-polarised, light settings) and 3.5 min (54 k-points) on 4 vCPUs (AMD EPYC).", "The learned potential PET-OMat, finite-difference Hessian to precondition DFT's relaxation (12 atoms): 10 s on 4 vCPUs (AMD EPYC).", "VASP, r²SCAN relaxation (12 atoms, 12 k-points, 3 steps): 5.0 min on 4 vCPUs (AMD EPYC).", "VASP, r²SCAN single point with band energies (12 atoms, 24 k-points, bands at 68 k-points): 12 min on 4 vCPUs (AMD EPYC).", "Together these used 94 vCPU-minutes."]}}